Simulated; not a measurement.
{"formula": "MnRhIr2", "space_group": "I4/mmm", "property": "optical response and colour of a metal", "method": {"name": "r²SCAN", "program": "dft", "known_error": "In our tests on 21 metals, its reflectance near 633 nm missed the measured one by 4 percentage points in the median, but by 19 to 28 in copper, TiN and AuAl₂, and in an earlier test by 38 in VN."}, "notes": ["The spectrum is that of independent particles, without local fields or spin–orbit coupling. The free electrons' damping isn't calculated, but taken as 0.1 eV. The transitions between bands are smeared by 0.1 eV, and their lifetimes, which would smooth peaks and dips, are left out.", "A reflectance is a flat surface's at normal incidence, and the colour is that of its mirror reflection in daylight. They and ε are means over polarisations. The film is free-standing and has that mean ε, and the sunlight is AM1.5G. The sphere is far smaller than the wavelength, and a value for a range is a mean over photon energy.", "These are the figures of the magnetic order that is given, and can change much with that order. The plasma energy and colour can be far off if the moments are false.", "The lowest plasmon is taken as the first energy at which ε₁ rises through zero with an ε₂ under 2, or under 5 if that zero is sharp.", "The remaining notes are on the crystal's structure and ground state.", "r²SCAN can give a metal moments that are too large, or that the real one lacks, and can choose the wrong order."], "values": {"unscreened_plasma_energy_of_free_electrons_eV": 5.53, "least_unscreened_plasma_energy_over_polarisations_eV": 4.17, "polarisation_of_plasmon_and_onset": "across c", "lowest_plasmon_eV": null, "interband_onset_eV": null, "reflectance_percent": {"450 nm": 67, "550 nm": 67, "633 nm": 71, "650 nm": 71}, "permittivity_at_633_nm": {"ε1": -14, "ε2": 37}, "interband_ε2": {"0.5 eV": 122, "0.75 eV": 72, "1 eV": 65, "1.25 eV": 49, "1.5 eV": 48, "2 eV": 35, "3 eV": 22, "5 eV": 5.9}, "plasmonic_quality_−ε1/ε2_at_633_nm": 0.39, "colour_CIELAB": {"L*": 86, "a*": 2, "b*": 0, "C*": 2}, "sunlight_absorbed_by_an_opaque_piece_percent": 28, "daylight_through_a_10_nm_film_percent": 11, "width_of_hyperbolic_range_eV": 0.0, "absorption_of_a_small_sphere_in_water_um2_per_um3": {"400 to 700 nm": 8.4, "700 to 1350 nm": 2.5}, "mean_interband_ε2_from_800_to_2500_nm": 65}, "structure": {"cell": {"a": 3.809, "c": 7.643}, "sites": [["Mn", "2a", 0, 0, 0], ["Rh", "2b", 0, 0, 0.5], ["Ir", "4d", 0, 0.5, 0.25]], "relaxed_in": "r²SCAN", "starting_structure": "a calculated one from the Alexandria database"}, "ground_state": {"method": "r²SCAN", "program": "dft", "energy_above_hull_meV_per_atom": 21, "magnetic_order": "antiferromagnetic"}, "notes_on_the_results": {"notes": ["The free electrons' plasma energy is 5.53 eV (6.1 across c and 4.2 along c). The plasmon is given for light polarised across c, where the crystal conducts best. That polarisation's ε₁ first rises through zero at 9.25 eV, but with an ε₂ of 3.0 that is too damped to count as a plasmon. With such a loss a zero counts only if its width is under a fifth of its energy, and this one's width is more than that energy. That polarisation has no plasmon up to 24 eV.", "For light polarised across c, the ε₂ of the transitions between bands is already over 1 at 0.3 eV, the lowest energy that is looked at, so no onset is given.", "The absorption of a small sphere of it in water has no strong, clear peak between 0.5 and 5 eV, but rises to 66 μm² per μm³ by 5 eV. The sphere's plasmon needs ε₁ near −3.5 and a small ε₂.", "From 0.76 eV to 1.15 eV, ε₁ is negative for one polarisation and positive for another, and that is the widest of several such stretches. But to count as hyperbolic it has to be larger in size than ε₂ in both, and no such range is 0.05 eV wide. Within that stretch it comes nearest at 0.88 eV, where ε is −57 + 74i across c and 8.4 + 75i along c."]}, "run_times": {"this_property": ["r²SCAN single point with independent-particle optics (8 atoms, 810 k-points, 405-point k-mesh for the optics, 144 bands, k·p interpolation between the k-points, spin-polarised): 5.4 min on 4 vCPUs (Intel Xeon)."]}}